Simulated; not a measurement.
{"formula": "Sr2Sn3Ge", "space_group": "Imm2", "property": "plasma frequency and Fermi velocity", "method": {"name": "r²SCAN", "program": "The DFT code and BoltzTraP2 26.3.1", "known_error": "In our tests on 28 metals, its plasma frequencies missed the measured ones by 13% in the median and were mostly too high, most of all in the magnets Fe and FeSn, at 1.7 and 2.6 times the measured."}, "notes": ["BoltzTraP2 interpolated the bands from 2130 irreducible k-points. The sums over the Fermi surface are at 300 K, without spin–orbit coupling. The plasma frequency is Drude's, unscreened. All electrons are taken to have one mean free path λ, which isn't calculated. Correlations that make electrons heavier are left out."], "structure": {"cell": {"a": 4.422, "b": 9.331, "c": 9.198}, "sites": [["Sr", "4d", 0, 0.2478, 0], ["Sn", "2a", 0, 0, 0.3198], ["Sn", "2a", 0, 0, 0.6496], ["Sn", "2b", 0, 0.5, 0.3429], ["Ge", "2b", 0, 0.5, 0.6478]], "relaxed_in": "r²SCAN", "starting_structure": "a calculated one from the Alexandria database"}, "values": {"plasma_frequency_eV": 4.7, "rms_fermi_velocity_1e5_m_per_s": 8.8, "resistivity_times_mean_free_path_1e-16_ohm_m2": 20.3, "lowest_plasma_frequency_eV": 3.65, "highest_plasma_frequency_eV": 5.89, "resistivity_times_mean_free_path_along_best_axis_1e-16_ohm_m2": 14.1, "resistivity_times_mean_free_path_along_worst_axis_1e-16_ohm_m2": 29.5}, "ground_state": {"method": "r²SCAN", "program": "dft", "energy_above_hull_meV_per_atom": 119, "magnetic_order": "none"}, "notes_on_the_results": {"notes": ["The plasma frequency is 5.89 eV along c, 4.26 along a and 3.65 along b, with a root mean square of 4.70. On their own k-mesh, these sums have 0.35 states per eV and atom at the Fermi level.", "The resistivity times λ is 14.1 × 10⁻¹⁶ Ω m² along c, 23.3 along a and 29.5 along b, with a harmonic mean of 20.3.", "The remaining notes are on the crystal's structure and ground state.", "The crystal's relaxation began in space group Cm with 6 atoms in the primitive cell, and ended within 0.03 Å of the higher symmetry of space group Imm2."]}, "run_times": {"this_property": ["r²SCAN single point with band energies (6 atoms, 270 k-points, bands at 104 k-points): 67 s on 4 vCPUs (Intel Xeon).", "r²SCAN single point with band energies, 6 runs (6 atoms, 270 k-points): from 20 s (bands at 320 k-points) to 76 s (bands at 2,130 k-points) on 16 vCPUs (Intel Xeon), summing to 3.5 min.", "BoltzTraP2, band interpolation and Boltzmann transport, 4 runs (6 atoms, 4 bands): from 6 s (104 irreducible k-points) to 20 s (2,130 irreducible k-points) on 4 vCPUs (AMD EPYC), summing to 40 s.", "Together these used 63 vCPU-minutes."]}}